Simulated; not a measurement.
{"formula": "VCuAu2", "space_group": "P4/mmm", "property": "Mössbauer parameters", "of": {"nucleus": "197Au"}, "method": {"name": "r²SCAN", "program": "dft", "known_error": "Those of linear gold(I) were 11 to 38% too small, and those of square-planar gold(III) up to 1.9 mm/s off, most of all where the measured one is near zero. These runs use the DFT code's usual PAW data, as the ground state did."}, "notes": ["The hyperfine field rests on the calculated magnetic order, leaves out its orbital and dipolar parts, which can be as large, and isn't given as a value. It has hardly been tested at this nucleus, and may be several times off.", "Spin–orbit coupling is left out, which can move the gradients at and beside Au. In our tests it moved some heavy elements' by next to nothing, and Bi's in Bi₂Se₃ by over half.", "The gradients are those of the magnetic state, whose order, uneven filling of the orbitals or slight distortion can give a site a gradient or an asymmetry that the structure's symmetry forbids.", "The line was fitted to shifts from −1.47 to +2.45 mm/s, so one outside that range may be further off.", "The remaining notes are on the crystal's structure and ground state.", "r²SCAN can give a metal moments that are too large, or that the real one lacks, and can choose the wrong order."], "structure": {"cell": {"a": 2.868, "c": 7.417}, "sites": [["V", "1a", 0, 0, 0], ["Cu", "1b", 0, 0, 0.5], ["Au", "2h", 0.5, 0.5, 0.2604]], "relaxed_in": "r²SCAN", "starting_structure": "a calculated one from the Alexandria database"}, "values": {"sites": {"Au": {"isomer_shift_mm_per_s": null, "quadrupole_splitting_mm_per_s": -0.54, "Vzz_1e21_V_per_m2": -5.06, "asymmetry": 0, "Vzz_axis": "along c", "contact_hyperfine_field_T": null}}}, "ground_state": {"method": "r²SCAN", "program": "dft", "energy_above_hull_meV_per_atom": 13, "magnetic_order": "antiferromagnetic"}, "notes_on_the_results": {"notes": ["The parameters are for atoms at rest. Velocities are for the γ ray of 77.3 keV. The splitting has the sign of eQVzz, for the ground level's tabulated quadrupole moment Q of +547 mb (Stone, IAEA, INDC(NDS)-0833, 2021).", "At Au the isomer shift comes out as +3.05 mm/s.", "At Au the calculation gives a contact hyperfine field of zero.", "By Löwdin's projections in the DFT code, Au's d orbitals hold 9.67 electrons, and dxy + dx²−y² − (dxz + dyz)/2 − dz² is +0.01, with z along the axis of Vzz. These counts move charge from anions to cations, so they compare only between sites with like neighbours, and to about 0.03 electron. A positive imbalance makes Vzz more positive, but uneven p orbitals, which aren't counted, often outweigh it.", "The isomer shift is against a source in Pt, from the density at the nucleus by a straight line that is fitted to the measured shifts of 12 sites. It misses those by nearly a fifth of their range, so the shift isn't given as a value."]}, "run_times": {"this_property": ["r²SCAN single point with electric field gradients (8 atoms, 3,136 k-points, spin-polarised): 1.9 min on 16 vCPUs (Intel Xeon).", "r²SCAN single point with electric field gradients on a coarser k-mesh as a check (8 atoms, 1,452 k-points, spin-polarised): 2.6 min on 4 vCPUs (Intel Xeon).", "r²SCAN single point (8 atoms, 720 k-points, spin-polarised): 61 s on 4 vCPUs (Intel Xeon).", "Together these used 44 vCPU-minutes."]}}